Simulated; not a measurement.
{"formula": "BiMoO4", "space_group": "Pnc2", "property": "infrared spectrum", "method": {"name": "r²SCAN+U (U = 2.7 eV on Mo), from the harmonic vibrations at Γ and the Born charges, with those charges from Berry phases, and with the electronic permittivity in HSE06", "program": "dft", "known_error": "In our tests of r²SCAN on 200 measured infrared and Raman lines of 41 crystals, half of the frequencies were within 1.6% and nine in ten within 7%, soft ones worst, but no intensity was compared with a measurement; none of those tests was on a magnet."}, "notes": ["In our tests HSE06's electronic permittivity was 5% below the measured one in MnO, and 7 to 25% below PBEsol+U's in four oxides.", "By symmetry, the optical modes are 8A2, seen in Raman spectra alone; and 7A1 + 9B1 + 9B2, seen in both Raman and infrared spectra.", "Only a few kinds of bond are examined in naming a mode's motion, so it may also stretch others.", "The magnetic order has less symmetry than the atoms, and the modes are averaged over its domains, so any splitting that it causes is left out.", "The lines are at their harmonic, transverse frequencies. Stability away from Γ wasn't calculated. Intensities are areas, averaged over directions and for a mole of the formula as it's written. A relative one has the largest as 100, and is null where symmetry forbids the line. Brackets give the direction of the field that is absorbed. Only the main shares of the kinetic energy are given.", "r²SCAN can greatly overstate the polar distortion of a salt of Pb or Bi, and the frequencies and the static permittivity may then be well off.", "The values leave out spin–orbit coupling.", "The remaining notes are on the crystal's structure and ground state.", "The gap in r²SCAN+U may be too narrow, but a U on Mo or W can also open a gap in a crystal that is really a metal.", "r²SCAN+U can choose the wrong magnetic order, or give one to a crystal that really has none.", "A U can give moments to a compound with one d electron that really has none, as it does the metal SrVO₃, and VO₂, whose ions really pair."], "caution": "The crystal's structure or ground state is in some doubt; see the notes after the results.", "structure": {"cell": {"a": 5.202, "b": 5.437, "c": 5.565}, "sites": [["Bi", "2a", 0, 0, 0], ["Mo", "2b", 0.5, 0, 0.442], ["O", "4c", 0.2126, 0.1602, 0.3287], ["O", "4c", 0.3231, 0.7165, 0.1565]], "relaxed_in": "r²SCAN+U (U = 2.7 eV on Mo)", "starting_structure": "a calculated one from the Alexandria database"}, "values": {"infrared_active_lines": 25, "strongest_line_cm-1": 550, "its_intensity_km_per_mol": 1833, "total_intensity_km_per_mol": 10043, "highest_polar_longitudinal_frequency_cm-1": 795, "lines": [{"frequency_cm-1": 38, "symmetry": "B2 (∥ b)", "relative_intensity": 8, "raman_active": true, "kinetic_energy": "Bi 88%"}, {"frequency_cm-1": 63, "symmetry": "B1 (∥ a)", "relative_intensity": 5, "raman_active": true, "kinetic_energy": "Bi 78%"}, {"frequency_cm-1": 87, "symmetry": "A1 (∥ c)", "relative_intensity": 0, "raman_active": true, "kinetic_energy": "Mo 39%, O 34%, Bi 27%"}, {"frequency_cm-1": 101, "symmetry": "B2 (∥ b)", "relative_intensity": 2, "raman_active": true, "kinetic_energy": "Mo 38%, O 35%, Bi 27%"}, {"frequency_cm-1": 105, "symmetry": "A2", "relative_intensity": null, "raman_active": true, "kinetic_energy": "Bi 84%"}, {"frequency_cm-1": 131, "symmetry": "B2 (∥ b)", "relative_intensity": 19, "raman_active": true, "kinetic_energy": "O 72%, Bi 27%"}, {"frequency_cm-1": 133, "symmetry": "B1 (∥ a)", "relative_intensity": 34, "raman_active": true, "kinetic_energy": "O 44%, Bi 42%"}, {"frequency_cm-1": 161, "symmetry": "B1 (∥ a)", "relative_intensity": 1, "raman_active": true, "kinetic_energy": "O 53%, Mo 40%", "motion": "shifts MoO₄ groups"}, {"frequency_cm-1": 168, "symmetry": "A2", "relative_intensity": null, "raman_active": true, "kinetic_energy": "Mo 59%, O 27%", "motion": "shifts MoO₄ groups"}, {"frequency_cm-1": 170, "symmetry": "A1 (∥ c)", "relative_intensity": 20, "raman_active": true, "kinetic_energy": "O 83%, Bi 15%"}, {"frequency_cm-1": 185, "symmetry": "B1 (∥ a)", "relative_intensity": 18, "raman_active": true, "kinetic_energy": "O 83%", "motion": "turns MoO₄ groups"}, {"frequency_cm-1": 211, "symmetry": "B2 (∥ b)", "relative_intensity": 7, "raman_active": true, "kinetic_energy": "Mo 72%, O 28%", "motion": "shifts MoO₄ groups"}, {"frequency_cm-1": 235, "symmetry": "A2", "relative_intensity": null, "raman_active": true, "kinetic_energy": "O 98%"}, {"frequency_cm-1": 251, "symmetry": "B1 (∥ a)", "relative_intensity": 2, "raman_active": true, "kinetic_energy": "O 70%, Mo 28%", "motion": "bends MoO₄ groups"}, {"frequency_cm-1": 271, "symmetry": "A1 (∥ c)", "relative_intensity": 22, "raman_active": true, "kinetic_energy": "O 80%, Mo 20%", "motion": "bends MoO₄ groups"}, {"frequency_cm-1": 280, "symmetry": "B2 (∥ b)", "relative_intensity": 7, "raman_active": true, "kinetic_energy": "O 93%", "motion": "turns MoO₄ groups"}, {"frequency_cm-1": 308, "symmetry": "B2 (∥ b)", "relative_intensity": 65, "raman_active": true, "kinetic_energy": "O 73%, Mo 26%", "motion": "stretches Bi–O"}, {"frequency_cm-1": 321, "symmetry": "B1 (∥ a)", "relative_intensity": 2, "raman_active": true, "kinetic_energy": "O 81%, Mo 18%", "motion": "turns MoO₄ groups"}, {"frequency_cm-1": 327, "symmetry": "A2", "relative_intensity": null, "raman_active": true, "kinetic_energy": "O 93%", "motion": "bends MoO₄ groups"}, {"frequency_cm-1": 345, "symmetry": "A1 (∥ c)", "relative_intensity": 64, "raman_active": true, "kinetic_energy": "O 92%", "motion": "stretches Bi–O"}, {"frequency_cm-1": 386, "symmetry": "B1 (∥ a)", "relative_intensity": 0, "raman_active": true, "kinetic_energy": "O 98%", "motion": "bends MoO₄ groups"}, {"frequency_cm-1": 392, "symmetry": "B2 (∥ b)", "relative_intensity": 2, "raman_active": true, "kinetic_energy": "O 94%", "motion": "bends MoO₄ groups"}, {"frequency_cm-1": 396, "symmetry": "A1 (∥ c)", "relative_intensity": 0, "raman_active": true, "kinetic_energy": "O 99%", "motion": "bends MoO₄ groups"}, {"frequency_cm-1": 403, "symmetry": "A2", "relative_intensity": null, "raman_active": true, "kinetic_energy": "O 99%", "motion": "bends MoO₄ groups"}, {"frequency_cm-1": 489, "symmetry": "A2", "relative_intensity": null, "raman_active": true, "kinetic_energy": "O 99%", "motion": "bends MoO₄ groups"}, {"frequency_cm-1": 528, "symmetry": "A1 (∥ c)", "relative_intensity": 36, "raman_active": true, "kinetic_energy": "O 96%", "motion": "stretches Mo–O antisymmetrically"}, {"frequency_cm-1": 538, "symmetry": "B2 (∥ b)", "relative_intensity": 53, "raman_active": true, "kinetic_energy": "O 94%", "motion": "stretches Mo–O antisymmetrically"}, {"frequency_cm-1": 550, "symmetry": "B1 (∥ a)", "relative_intensity": 100, "raman_active": true, "kinetic_energy": "O 68%, Mo 30%", "motion": "stretches Mo–O antisymmetrically"}, {"frequency_cm-1": 584, "symmetry": "A2", "relative_intensity": null, "raman_active": true, "kinetic_energy": "O 81%, Mo 18%", "motion": "stretches Mo–O antisymmetrically"}, {"frequency_cm-1": 590, "symmetry": "B1 (∥ a)", "relative_intensity": 67, "raman_active": true, "kinetic_energy": "O 77%, Mo 22%", "motion": "stretches Mo–O antisymmetrically"}, {"frequency_cm-1": 634, "symmetry": "B2 (∥ b)", "relative_intensity": 12, "raman_active": true, "kinetic_energy": "O 85%, Mo 15%", "motion": "stretches Mo–O antisymmetrically"}, {"frequency_cm-1": 764, "symmetry": "A2", "relative_intensity": null, "raman_active": true, "kinetic_energy": "O 100%", "motion": "stretches Mo–O symmetrically"}, {"frequency_cm-1": 768, "symmetry": "A1 (∥ c)", "relative_intensity": 3, "raman_active": true, "kinetic_energy": "O 99%", "motion": "stretches Mo–O"}]}, "ground_state": {"method": "r²SCAN+U", "program": "dft", "energy_above_hull_meV_per_atom": 75, "magnetic_order": "antiferromagnetic"}, "notes_on_the_results": {"notes": ["The Born charges, as means over directions and each element's atoms, are 5.45 for Bi, 6.49 for Mo and −2.98 for O. A line's dipole needn't follow from the mean Born charges, since their principal values run from −5.30 to −1.04 for O.", "The remaining notes are on the crystal's structure and ground state.", "In its magnetic order, a distortion strains the crystal by up to 0.2% and shifts atoms by up to 0.01 Å, which is averaged out in the structure that is given."]}, "run_times": {"this_property": ["r²SCAN+U finite-difference Γ-point phonons with their ground state, 2 runs (24 atoms, spin-polarised): 7.5 min (64 k-points) and 83 min (294 k-points) on 16 vCPUs.", "r²SCAN+U single point with Berry-phase polarisation, 37 runs (24 atoms, 196 k-points, spin-polarised): 38 s to 2.9 min each on 16 vCPUs, summing to 56 min.", "HSE06 single point (24 atoms, 24 k-points, spin-polarised): 3.6 min on 16 vCPUs (AMD EPYC).", "HSE06 DFPT permittivity and Born charges with their ground state (24 atoms, 24 k-points, further k-points of its own for the field's response, spin-polarised): 6.5 min on 32 vCPUs (AMD EPYC).", "Together these used 43 vCPU-hours."]}}